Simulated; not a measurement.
{"formula": "Mn3(PO4)2", "space_group": "P2_1/c", "property": "surface energy and band edges", "of": {"face": "(1 0 -4)", "termination": "O, with O at 0.46 Å beneath it as cut"}, "method": {"name": "r²SCAN+U (U = 1.7 eV on Mn) on a slab, with HSE06 for the band edges that are marked so", "program": "dft", "known_error": "Magnets with a gap are untested, and on ten faces of other crystals ionisation energies were on average 0.8 eV too low in r²SCAN and 0.4 eV off in HSE06, and up to 1.7 and 1.1 too low. No slab in those tests had a U."}, "notes": ["The slab was started in the crystal's magnetic order, and no other was tried at the face.", "The band edges are the crystal's own, and leave out the face's states in the gap.", "The moments are sizes, for each element's outermost atoms, however deep those lie. Each is within a sphere whose radius is about 0.4 of its atom's shortest bond, so a change in that bond at the face changes the value by that alone.", "The cut isn't flat, but goes round some atoms.", "The cut breaks 12.7 Mn–O (2.10 to 2.33 Å) bonds per nm², for the two new faces together.", "With a U, the d or f electrons at a face may have several states, and no other was sought.", "The slab is bare and stoichiometric. A learned potential (PET-OMat) chose its cut and starting positions, from which r²SCAN+U relaxed it, with its middle held. A reconstruction may have been missed.", "The remaining notes are on the crystal's structure and ground state.", "In our tests on oxides of divalent Mn or Ni, the gap in r²SCAN with a U was mostly too narrow, by up to 1.8 eV.", "r²SCAN+U can choose the wrong magnetic order, or give one to a crystal that really has none."], "caution": "Some of these results are doubtful; see the notes after them.", "structure": {"cell": {"a": 5.254, "b": 6.685, "c": 9.979, "beta": 116.33}, "sites": [["Mn", "2a", 0, 0, 0], ["Mn", "4e", 0.2848, 0.1574, 0.3732], ["P", "4e", 0.3438, 0.6665, 0.3067], ["O", "4e", 0.1319, 0.7089, 0.1434], ["O", "4e", 0.2371, 0.0151, 0.8626], ["O", "4e", 0.3573, 0.1281, 0.1829], ["O", "4e", 0.3679, 0.6562, 0.9108]], "relaxed_in": "r²SCAN+U (U = 1.7 eV on Mn)", "starting_structure": "a measured one from the Crystallography Open Database", "slab": {"atoms": 208, "thickness_A": 19.9, "surface_cell": {"a": 6.69, "b": 18.85, "gamma": 90.0}}}, "values": {"surface_energy_J_per_m2": 0.61, "ionisation_energy_eV": 6.81, "electron_affinity_eV": 3.27, "ionisation_energy_hse06_eV": 7.51, "electron_affinity_hse06_eV": 2.89, "gap_at_face_eV": 3.34, "filled_surface_states_above_valence_top_eV": 0.2, "tensile_surface_stress_averaged_over_directions_N_per_m": 2.1, "outer_atoms_move_out_from_slab_middle_A": {"O": -0.19}, "moment_within_spheres_of_topmost_atoms_μB": {"Mn": 4.14}, "their_moment_within_spheres_in_the_crystal_μB": {"Mn": 4.2}}, "ground_state": {"method": "r²SCAN+U", "program": "dft", "energy_above_hull_meV_per_atom": 0, "magnetic_order": "ferrimagnetic", "kind_of_order_is_decided_in_this_method": false}, "notes_on_the_results": {"notes": ["Relaxing moves O atoms by up to 1.3 Å, so the values are of a face that has rearranged, and may no longer end as it was cut.", "The remaining notes are on the crystal's structure and ground state.", "The magnetic order is undecided, since the lowest states are too close to rank with confidence.", "The gap depends on the order: in r²SCAN+U and on the same k-points, another state, with opposed spins and no net moment, has a gap that is 0.24 eV wider."]}, "run_times": {"this_property": ["The learned potential PET-OMat, first guess at the structure, which DFT may not use (26 atoms): 17 s on 4 vCPUs (AMD EPYC).", "The learned potential PET-OMat, screening and relaxations of candidate slabs, 5 runs: from 8 s (at most 96 atoms) to 7.5 min (at most 96 atoms, 11 faces) on 16 vCPUs (AMD EPYC), summing to 20 min.", "r²SCAN+U relaxation in a fixed cell, 6 runs (spin-polarised, cell with vacuum): from 61 s (52 atoms, 8 k-points, 5 steps) to 5.4 min (208 atoms, 3 k-points, 7 steps) on 16 vCPUs (AMD EPYC), summing to 17 min.", "r²SCAN+U single point, 12 runs (spin-polarised): from 13 s (26 atoms, 36 k-points) to 4.2 min (208 atoms, 6 k-points, cell with vacuum) on 16 vCPUs (AMD EPYC), summing to 14 min.", "r²SCAN+U single point with band energies, 4 runs (spin-polarised): from 9 s (26 atoms, 30 k-points, bands at 1 k-point) to 11 min (208 atoms, 6 k-points, bands at 10 k-points, cell with vacuum) on 16 vCPUs (AMD EPYC), summing to 18 min.", "r²SCAN+U single point with band energies (26 atoms, 24 k-points, bands at 1 k-point, spin-polarised): 28 s on 4 vCPUs (AMD EPYC).", "HSE06 single point with band energies (26 atoms, 24 k-points, bands at 1 k-point, spin-polarised): 55 s on 16 vCPUs (AMD EPYC).", "HSE06 single point (52 atoms, 6 k-points, spin-polarised, cell with vacuum): 51 min on 16 vCPUs (AMD EPYC).", "HSE06 single point, 2 runs (spin-polarised, cell with vacuum): 57 min (78 atoms, 4 k-points) and 70 min (130 atoms, 2 k-points) on 32 vCPUs (AMD EPYC).", "Together these used 100 vCPU-hours.", "These runs were for 3 cuts of its faces together."]}}